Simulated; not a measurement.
{"formula": "Sc5Pd2", "space_group": "Cccm", "property": "orbital make-up of the electronic states", "method": {"name": "r²SCAN, with Löwdin's projections of the states", "program": "our DFT code", "known_error": "In our tests on 61 crystals, our DFT code and VASP agreed within 0.05 eV on a centre and 1 point on a share nine times in ten, but another choice of orbitals often changes a share by 10 to 60% of itself, and typically moves a centre by 0.1 eV, or by 0.3 for an early metal's d and 0.7 for a metal's p."}, "notes": ["Our DFT code projects the states on free atoms' orbitals, made orthogonal by Löwdin's method, and our own script averages over energy, so counts and shares are approximate.", "A shell's centre is the mean energy of the middle 80% of its filled states, over all its element's atoms, and its marks are the means around their 10% and 90% points. Its count includes its share of the bonds, so a formally empty shell has one too.", "Energies are from the Fermi level, and states are counted down to −12 eV, or −17 for Sc 3d. A shell may have gaps between its marks, so its centre is a mean and needn't be a level. Weight in a distant band can pull a mark far out, and the centre too.", "Densities of states are of both spins, and are converged to about 5%, except beside narrow peaks and in dips. Those at the Fermi level are averaged over about 0.1 eV, so beside a steep edge they take in its tail.", "The rest of the states lies in shells that aren't named, such as most elements' outer s, or in no orbital, as between the atoms. Most metals' empty p shells aren't projected on, so their neighbours' counts and shares take in part of that weight.", "The d shell of Sc is wide enough to take in part of the neighbours' states, so its weight in the filled states and at the Fermi level can be too high."], "values": {"filled_shells": {"Sc 3d": {"electrons_per_atom": 1.8, "centre_eV": -1.39, "lower_mark_eV": -3.9, "upper_mark_eV": -0.2}, "Pd 4d": {"electrons_per_atom": 9.2, "centre_eV": -3.73, "lower_mark_eV": -4.2, "upper_mark_eV": -3.2}}, "states_at_the_fermi_level_per_eV_per_atom": 0.79, "mean_states_per_eV_per_atom_in_ranges_from_the_fermi_level": {"−1.5 to 0 eV": 0.76, "−0.3 to 0 eV": 0.91, "0 to 0.3 eV": 0.51, "0 to 1.5 eV": 1.38}, "shares_at_the_fermi_level_percent": {"Sc 3d": 73, "Pd 4d": 4, "the rest": 22}, "states_at_the_fermi_level_per_eV_per_atom_of_its_element": {"Sc 3d": 0.81, "Pd 4d": 0.12}}, "structure": {"cell": {"a": 6.607, "b": 13.806, "c": 6.389}, "sites": [["Sc", "4a", 0, 0, 0.25], ["Sc", "8h", 0, 0.2265, 0.25], ["Sc", "8l", 0.1468, 0.41, 0], ["Pd", "8l", 0.2446, 0.6218, 0]], "relaxed_in": "r²SCAN", "starting_structure": "a calculated one from the Alexandria database"}, "ground_state": {"method": "r²SCAN", "program": "our DFT code", "energy_above_hull_meV_per_atom": 40, "magnetic_order": "none"}, "notes_on_the_results": {"notes": ["Within 1.5 eV of the Fermi level the density of states, per eV and atom and averaged over about 0.1 eV, is highest (2.10) at +1.25 eV. Within 1.5 eV of the Fermi level it is lowest (0.37) at −1.15 eV."]}, "run_times": {"this_property": ["Our DFT code, r²SCAN single point with density of states (14 atoms, 6×6×6 k-mesh, 11×11×11 k-mesh for the density of states): 48 s on 16 vCPUs (AMD EPYC)."]}}